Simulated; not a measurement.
{"formula": "ScAuSn", "space_group": "F-43m", "property": "point defect", "of": {"defect": "Sc vacancy"}, "method": {"name": "HSE06 supercell at one k-point, with the atoms held where r²SCAN left them after a search in PBEsol, and corrected for its size", "program": "VASP 6.6.1, with our DFT code for the band gap and the permittivities, our DFT code for the step to the valence-band top, and pydefect 0.10.1 for the correction", "known_error": "This sort of defect wasn't checked systematically, but donors' levels deeper than 0.1 eV were 0.3 eV from measured ones on average, and anion vacancies' 0.5 eV. Any check of this hybrid's levels against measurement, here or in the notes, used r²SCAN's step from the supercell's highest filled level to the valence-band top. None was repeated with the hybrid's own step, which is used here. That step is calculated in our DFT code, and is taken to be the same in VASP."}, "notes": ["Each charge's spin was chosen at a k-point that splits degenerate levels, and in PBEsol unless another came close there, so a higher one may be the true one.", "The remaining notes are on the crystal's structure and ground state.", "In an intermetallic compound, boride, carbide or silicide of a transition metal, the gap in r²SCAN can be too wide as well as too narrow.", "With spin–orbit coupling a gap in r²SCAN is usually too narrow, so it needn't be nearer the real one than the gap without."], "caution": "Some of these results are doubtful; see the notes after them.", "structure": {"cell": {"a": 6.464}, "sites": [["Sc", "4a", 0, 0, 0], ["Au", "4c", 0.25, 0.25, 0.25], ["Sn", "4b", 0.5, 0.5, 0.5]], "relaxed_in": "r²SCAN", "starting_structure": "a measured one from the Crystallography Open Database"}, "values": {"host_band_gap_eV": 0.31, "stable_charges": [0, -1, -2, -3], "further_charges_may_be_stable": true, "transition_levels": [{"charges": "0/-1", "above_valence_band_eV": null, "below_conduction_band_eV": null}, {"charges": "-1/-2", "above_valence_band_eV": null, "below_conduction_band_eV": null}, {"charges": "-2/-3", "above_valence_band_eV": null, "below_conduction_band_eV": null}]}, "ground_state": {"method": "r²SCAN", "program": "our DFT code", "energy_above_hull_meV_per_atom": 0, "magnetic_order": "none"}, "notes_on_the_results": {"notes": ["Charges from +1 to −3 were calculated, in a supercell of 48 atoms whose images lie 11.2 Å apart. There, at one mean-value k-point, away from Γ, VASP relaxed 23 defect structures with PBEsol, and then, with r²SCAN, the best at each charge that the defect held. A relaxation stops, often at its first step in the second functional, once it is predicted to gain under 4 meV more in the first or 8 meV in the second, and that gain is counted. One that runs out of steps may have up to 50 meV left. The size correction (after Kumagai and Oba) uses a static permittivity of 19.9.", "VASP then ran HSE06 on four of the defect's structures and on the perfect cell, with the atoms held. Those are the states that were stable in r²SCAN or might become so, and the hybrid hasn't tested any other charge. The valence-band top is the perfect cell's highest level, moved by HSE06's own step from its k-point to the true top, and the gap of 0.3 eV is HSE06's by our DFT code. These values leave out spin–orbit coupling, which narrows the ground state's gap by 0.14 eV. The step from the perfect cell's highest filled level to the valence-band top is 0.42 eV, by two HSE06 runs in our DFT code on r²SCAN's structures: the perfect supercell at its one k-point, and the crystal's own cell on a k-mesh. Having only one k-point shifts that level, usually downwards through the exact exchange, and counting the step from it cancels that error.", "A carrier that is widely spread in r²SCAN isn't shown to be localised in the hybrid. In so small a cell its exchange with itself and the size correction then make its level too deep, so that isn't settled. In our tests such acceptors came out 0.15 to 0.35 eV deeper than measured.", "As the Fermi level rises through the gap, the defect's charge goes from 0 to −1, then −2, then −3. (0/−1) isn't settled: at a charge of 0, a further hole may well be held like the one before it, but this method can't show by how much. (−1/−2) isn't settled, and came out 0.10 eV above the valence-band top and 0.21 eV below the conduction-band bottom. (−2/−3) isn't settled, and came out 0.19 eV above the valence-band top and 0.11 eV below the conduction-band bottom. It isn't known whether the defect can turn positive.", "Counting from the valence-band top, the study from r²SCAN's energies, in the same gap, has (0/−1) not settled; (−1/−2) not settled; (−2/−3) not settled. Not all of that study's levels are settled.", "At a charge of −3, its 4 nearest Au (at first 2.80 Å away) move about 0.05 Å outwards, and its 6 nearest Sn (at first 3.23 Å away) move about 0.1 Å inwards. At a charge of −2, with one unpaired electron, its 4 nearest Au (at first 2.80 Å away) move about 0.05 Å outwards, and its 6 nearest Sn (at first 3.23 Å away) move about 0.1 Å inwards. At a charge of −1, with two unpaired electrons, its 4 nearest Au (at first 2.80 Å away) move about 0.05 Å outwards, and its 6 nearest Sn (at first 3.23 Å away) move about 0.1 Å inwards.", "At a charge of −1 or above, the vacancy's holes can bond the anions around it in many ways. So further starting structures brought those anions together, or moved one towards the empty site. The most promising new structures, if any, were also relaxed in r²SCAN, and count where it finds them clearly lower. A still lower one isn't ruled out. That near the conduction-band bottom, and at so high a charge, (−1/−2) and (−2/−3) may not lie in the gap at all, given the error of the correction for the cell's size.", "These further numbers aren't settled. By HSE06's own states, at 0, −1, −2 and −3, (0/−1) lies 0.08 eV inside the valence band."]}, "run_times": {"this_property": ["Our DFT code, r²SCAN single point (3 atoms, 5×5×5 k-mesh): 7 s on 4 vCPUs (AMD EPYC).", "Our DFT code, HSE06 single point with band energies (3 atoms, 6×6×6 k-mesh, bands at 1 k-point): 11 s on 16 vCPUs (AMD EPYC).", "Our DFT code, r²SCAN single point with band energies (3 atoms, 7×7×7 k-mesh, bands at 4 k-points): 8 s on 4 vCPUs (AMD EPYC).", "Our DFT code, r²SCAN DFPT Γ-point phonons, permittivity and Born charges with their ground state (3 atoms, 7×7×7 k-mesh, further k-points of its own for the field's response): 19 s on 4 vCPUs (AMD EPYC).", "pydefect, finite-size charge corrections, 27 runs: 2 to 3 s each on 4 vCPUs, summing to 56 s.", "Our DFT code, HSE06 single point of the perfect supercell for the step to the valence-band top (48 atoms, 1 k-point): 29 s on 16 vCPUs (Intel Xeon).", "Our DFT code, HSE06 single point with band edges for the step to the valence-band top (3 atoms, 392 k-points): 18 s on 16 vCPUs (Intel Xeon).", "Its runs, timed or not, include those on the perfect crystal, and the semilocal search for the defect's structures."]}}